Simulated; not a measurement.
{"formula": "La4CoSi", "space_group": "P-1", "property": "magnetic moments under pressure", "method": {"name": "r²SCAN, from cells of slightly less and more volume with the shape and atoms relaxed, at 0 K", "program": "dft", "known_error": "In our tests of r²SCAN on three strongly magnetic metals, the net moment's fall with pressure was within 12% of the measured one in two of them, but three times too small in YFe₂, and in 29 crystals whose d ln m/d ln V was 1 or more, another meta-GGA found no magnetic order in half, and typically differed by a factor of two in the rest."}, "notes": ["The remaining notes are on the crystal's structure and ground state.", "r²SCAN puts the magnetic metals Cr, Fe and Co too low in energy beside many of their compounds, so one that has been made can seem unstable, most of all where that element is among its competing phases."], "caution": "The crystal's structure or ground state is in some doubt; see the notes after the results.", "values": {"log_moment_slope_with_log_volume": 2.18, "hydrostatic_bulk_modulus_GPa": 36.3}, "structure": {"cell": {"a": 6.418, "b": 7.665, "c": 8.375, "alpha": 112.56, "beta": 104.38, "gamma": 99.57}, "sites": [["La", "2i", 0.0576, 0.2448, 0.3691], ["La", "2i", 0.2166, 0.3183, 0.8811], ["La", "2i", 0.3366, 0.9334, 0.1054], ["La", "2i", 0.372, 0.7239, 0.4105], ["Co", "2i", 0.1589, 0.9946, 0.4449], ["Si", "2i", 0.4095, 0.6276, 0.7515]], "relaxed_in": "r²SCAN", "starting_structure": "a calculated one from the Alexandria database"}, "ground_state": {"method": "r²SCAN", "program": "dft", "energy_above_hull_meV_per_atom": 62, "magnetic_order": "antiferromagnetic", "kind_of_order_is_decided_in_this_method": false}, "notes_on_the_results": {"notes": ["With 2% less and more volume (steps of 0.02 in ln V), and the shape and atoms relaxed, in the same magnetic order, the pressure changes by +0.74 and −0.71 GPa, which is a bulk modulus of 36.3 GPa. Each 1% of volume changes a by 0.53%, b by 0.16% and c by 0.29%, and the angles too.", "The integral of the spin density's size, which is 0.24 μB per atom, changes by −4.92% when squeezed and by +3.81% when stretched, so d ln m/d ln V is 2.18.", "The remaining notes are on the crystal's structure and ground state.", "The crystal's relaxation began in space group C2/c with 12 atoms in the primitive cell, and didn't keep that symmetry.", "The magnetic order is undecided, since the lowest states are too close to rank with confidence. DFT often gives a metal weak moments that the real one lacks, so this one's may not be real."]}, "run_times": {"this_property": ["r²SCAN relaxation in a fixed cell, 9 runs (24 atoms, 144 k-points, spin-polarised): from 9.3 min (4 steps) to 22 min (6 steps) on 16 vCPUs (Intel Xeon), summing to 2.4 h."]}}